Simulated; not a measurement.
{"formula": "HfZr3O8", "space_group": "I-42m", "property": "spin–orbit splittings at the band edges", "method": {"name": "r²SCAN with spin–orbit coupling", "program": "dft", "known_error": "In our tests on 11 semiconductors with no atom heavier than tellurium, r²SCAN's split-off energies were typically 5% under the measured ones (in Carrier and Wei, arXiv:cond-mat/0403409), while its gaps are usually too narrow, and its spin splittings have had only one test against measurement (Sakano et al., arXiv:1205.3005)."}, "notes": ["The bands, and so the gap, were made self-consistent with spin–orbit coupling, with no atom moved.", "Coordinates of k are in the reciprocal axes of the conventional cell.", "The remaining notes are on the crystal's structure and ground state.", "The gap in r²SCAN is typically 20 to 30% too narrow, by our tests."], "values": {"r²SCAN_gap_without_the_coupling_eV": 4.72, "r²SCAN_gap_with_the_coupling_eV": 4.72, "valence_top_at": "near k = (0.46, 0, 0)", "conduction_bottom_at": "Γ", "valence_spin_splitting_meV": 8, "conduction_spin_splitting_meV": 0, "conduction_spin_splitting_coefficient_α_eV_Å": "under 0.05"}, "structure": {"cell": {"a": 5.084, "c": 10.444}, "sites": [["Hf", "2a", 0, 0, 0], ["Zr", "2b", 0, 0, 0.5], ["Zr", "4d", 0, 0.5, 0.25], ["O", "8i", 0.2487, 0.2487, 0.098], ["O", "8i", 0.2501, 0.2501, 0.8487]], "relaxed_in": "r²SCAN", "starting_structure": "an ordered model of a disordered alloy, made by putting other elements into a structure from the Materials Project or the Crystallography Open Database and relaxing it with the learned potential PET-OMat"}, "ground_state": {"method": "r²SCAN", "program": "dft", "energy_above_hull_meV_per_atom": 32, "magnetic_order": "none"}, "notes_on_the_results": {"notes": ["Without the coupling, neither edge is a threefold level that lies clear of the other bands, so no split-off energy is given.", "Spins at the valence edge: the band's two branches lie 8.2 meV apart. The edge is a valley away from the k-points at which time reversal makes them meet, so it has no linear coefficient.", "Spins at the conduction edge: the band's two branches lie within 1 meV of each other. Near Γ they have no splitting that is linear in k, or one with a coefficient under 0.05 eV Å."]}, "run_times": {"this_property": ["r²SCAN+SOC single point with band energies (12 atoms, 75 k-points, with a search for the band edges over many further k-points): 21 s on 16 vCPUs (AMD EPYC)."]}}